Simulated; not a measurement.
{"formula": "AmZr7O16", "space_group": "P1", "property": "Bader charges", "method": {"name": "r²SCAN, with Bader's analysis of the density", "program": "our DFT code", "known_error": "In our tests on over 100 crystals, our DFT code's and VASP's mean charges of an element differed by 0.01 e in the median, and by about 0.3 e at most, in perchlorates, where our DFT code's match a calculation with all the electrons."}, "notes": ["Sites are numbered by element in the order of the structure's list, and are given only where an element's atoms differ by 0.05 e or more.", "A Bader charge is not an oxidation state: in a salt it's usually smaller, and in an alloy it also counts how the atoms share the space.", "Our own script averages the atoms' charges, and gives any maximum of the density on a bond between two like atoms of a non-metal or metalloid to those atoms.", "The values leave out spin–orbit coupling.", "The remaining notes are on the crystal's structure and ground state.", "Nearly all the compounds of Am from which the hull is built are copies of like elements' compounds, so a missing competing phase is likelier than usual.", "A partly filled 5f shell has several states in r²SCAN, and a calculation can end in one that is up to 0.1 eV per atom above the lowest, with another gap and another ranking of the magnetic orders. In our tests against measurement, r²SCAN bound trivalent americium too weakly, by about 0.8 eV for each Am atom, and tetravalent by 0.4. So it can make americium divalent where it really isn't.", "r²SCAN puts the filled 5f levels of americium too high and the empty ones too low, so the real gap may be much wider than r²SCAN's, as it was by 1.5 to 2 eV in our tests of three dioxides.", "With spin–orbit coupling a gap in r²SCAN is usually too narrow, so it needn't be nearer the real one than the gap without.", "r²SCAN can choose the wrong magnetic order, or give one to a crystal that really has none."], "caution": "The crystal's structure or ground state is in some doubt; see the notes after the results.", "structure": {"cell": {"a": 6.897, "b": 7.385, "c": 7.376, "alpha": 89.75, "beta": 116.67, "gamma": 116.67}, "sites": [["Am", "1a", 0.0031, -0.0032, 0.0054], ["Zr", "1a", 0.4189, 0.8937, 0.9719], ["Zr", "1a", 0.4211, 0.4075, 0.479], ["Zr", "1a", 0.4934, 0.9639, 0.538], ["Zr", "1a", 0.4984, 0.465, 0.04], ["Zr", "1a", 0.9144, 0.9441, 0.4374], ["Zr", "1a", 0.9163, 0.4332, 0.9321], ["Zr", "1a", 0.995, 0.5054, 0.4968], ["O", "1a", 0.0678, 0.2612, 0.4766], ["O", "1a", 0.0832, 0.7491, 0.9805], ["O", "1a", 0.1767, 0.8386, 0.6172], ["O", "1a", 0.196, 0.3573, 0.1263], ["O", "1a", 0.2354, 0.5592, 0.8439], ["O", "1a", 0.2332, 0.0678, 0.36], ["O", "1a", 0.3458, 0.6475, 0.4947], ["O", "1a", 0.3461, 0.145, 0.9821], ["O", "1a", 0.5669, 0.9534, 0.2935], ["O", "1a", 0.5768, 0.458, 0.7965], ["O", "1a", 0.6707, 0.0881, 0.8686], ["O", "1a", 0.684, 0.5856, 0.3761], ["O", "1a", 0.7208, 0.8169, 0.1036], ["O", "1a", 0.7323, 0.3201, 0.5985], ["O", "1a", 0.8343, 0.9545, 0.6702], ["O", "1a", 0.8464, 0.4607, 0.1773]], "relaxed_in": "r²SCAN", "starting_structure": "a guess, made by putting other elements into another crystal's structure, with its cell estimated from like compounds, by learned potentials and a fit to DFT's volumes"}, "values": {"mean_charges_e": {"Am": 2.4, "Zr": 2.69, "O": -1.33}, "charges_of_unlike_sites_e": {"O1": -1.32, "O2": -1.28, "O3": -1.37, "O4": -1.35, "O5": -1.36, "O6": -1.32, "O7": -1.31, "O8": -1.25, "O9": -1.32, "O10": -1.32, "O11": -1.35, "O12": -1.37, "O13": -1.32, "O14": -1.37, "O15": -1.26, "O16": -1.32}, "mean_basin_volumes_Å3": {"Am": 14.9, "Zr": 10.1, "O": 12.8}}, "ground_state": {"method": "r²SCAN", "program": "our DFT code", "energy_above_hull_meV_per_atom": 32, "magnetic_order": "ferromagnetic", "kind_of_order_is_decided_in_this_method": false}, "notes_on_the_results": {"notes": ["The remaining notes are on the crystal's structure and ground state.", "The ground state's moments on americium are the spins alone, without the orbital moments that spin–orbit coupling brings. The real moments on americium, and their order, may be quite different, or they may vanish.", "The magnetic order is undecided, since the lowest states are too close to rank with confidence."]}, "run_times": {"this_property": ["Our DFT code, r²SCAN single point with Bader charges (24 atoms, 144 k-points, spin-polarised): 8.4 min on 16 vCPUs (Intel Xeon)."]}}